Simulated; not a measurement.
{"formula": "C12H12BIN2O3", "space_group": "P-1", "property": "electric field gradients and quadrupole couplings", "method": {"name": "r²SCAN+rVV10", "program": "dft", "known_error": "In our tests on 74 crystals, 83 quadrupole couplings of various elements lay typically 10% from the measured ones, and within 25% four times in five, though small ones can be far off."}, "notes": ["The gradients are for atoms at rest. Vzz is the tensor's principal value of largest size. A coupling is the size of eQVzz/h, for the isotope's tabulated quadrupole moment Q (Stone, IAEA, INDC(NDS)-0833, 2021). A site's number counts its element's sites in the structure's order.", "Spin–orbit coupling is left out, which can move the gradients at and beside I. In our tests it moved some heavy elements' by next to nothing, and Bi's in Bi₂Se₃ by over half.", "Our tests had no ²H, and no ¹⁴N in a molecule. Where water or a CH₃, NH₃ or NH₄ group turns, a measured coupling is an average, and can be far smaller.", "The remaining notes are on the crystal's structure and ground state.", "In a crystal of molecules, the gap in r²SCAN+rVV10 was typically 35 to 45% narrower than by G₀W₀ in our tests."], "values": {"sites": {"C1": {"Vzz_1e21_V_per_m2": 3.57, "asymmetry": 0.27}, "C2": {"Vzz_1e21_V_per_m2": 3.09, "asymmetry": 0.4}, "C3": {"Vzz_1e21_V_per_m2": 3.13, "asymmetry": 0.67}, "C4": {"Vzz_1e21_V_per_m2": 3.21, "asymmetry": 0.08}, "C5": {"Vzz_1e21_V_per_m2": 3.26, "asymmetry": 0.14}, "C6": {"Vzz_1e21_V_per_m2": 3.11, "asymmetry": 0.09}, "C7": {"Vzz_1e21_V_per_m2": 2.53, "asymmetry": 0.26}, "C8": {"Vzz_1e21_V_per_m2": 3.02, "asymmetry": 0.64}, "C9": {"Vzz_1e21_V_per_m2": 3.6, "asymmetry": 0.47}, "C10": {"Vzz_1e21_V_per_m2": 2.61, "asymmetry": 0.24}, "C11": {"Vzz_1e21_V_per_m2": -3.33, "asymmetry": 0.43}, "C12": {"Vzz_1e21_V_per_m2": 3.21, "asymmetry": 0.16}, "H1": {"Vzz_1e21_V_per_m2": 2.89, "asymmetry": 0.05, "isotope": "2H", "quadrupole_coupling_size_MHz": 0.2, "highest_NQR_line_MHz": 0.153}, "H2": {"Vzz_1e21_V_per_m2": 2.37, "asymmetry": 0.12, "isotope": "2H", "quadrupole_coupling_size_MHz": 0.163, "highest_NQR_line_MHz": 0.127}, "H3": {"Vzz_1e21_V_per_m2": 2.83, "asymmetry": 0.07, "isotope": "2H", "quadrupole_coupling_size_MHz": 0.195, "highest_NQR_line_MHz": 0.15}, "H4": {"Vzz_1e21_V_per_m2": 2.76, "asymmetry": 0.07, "isotope": "2H", "quadrupole_coupling_size_MHz": 0.191, "highest_NQR_line_MHz": 0.146}, "H5": {"Vzz_1e21_V_per_m2": 2.89, "asymmetry": 0.04, "isotope": "2H", "quadrupole_coupling_size_MHz": 0.2, "highest_NQR_line_MHz": 0.152}, "H6": {"Vzz_1e21_V_per_m2": 2.95, "asymmetry": 0.19, "isotope": "2H", "quadrupole_coupling_size_MHz": 0.204, "highest_NQR_line_MHz": 0.163}, "H7": {"Vzz_1e21_V_per_m2": 2.9, "asymmetry": 0.07, "isotope": "2H", "quadrupole_coupling_size_MHz": 0.201, "highest_NQR_line_MHz": 0.154}, "H8": {"Vzz_1e21_V_per_m2": 3.7, "asymmetry": 0.06, "isotope": "2H", "quadrupole_coupling_size_MHz": 0.256, "highest_NQR_line_MHz": 0.196}, "H9": {"Vzz_1e21_V_per_m2": 2.74, "asymmetry": 0.07, "isotope": "2H", "quadrupole_coupling_size_MHz": 0.19, "highest_NQR_line_MHz": 0.146}, "H10": {"Vzz_1e21_V_per_m2": 2.82, "asymmetry": 0.06, "isotope": "2H", "quadrupole_coupling_size_MHz": 0.195, "highest_NQR_line_MHz": 0.149}, "H11": {"Vzz_1e21_V_per_m2": 2.78, "asymmetry": 0.07, "isotope": "2H", "quadrupole_coupling_size_MHz": 0.192, "highest_NQR_line_MHz": 0.147}, "H12": {"Vzz_1e21_V_per_m2": 3.27, "asymmetry": 0.17, "isotope": "2H", "quadrupole_coupling_size_MHz": 0.226, "highest_NQR_line_MHz": 0.179}, "B": {"Vzz_1e21_V_per_m2": 3.06, "asymmetry": 0.31, "isotope": "11B", "quadrupole_coupling_size_MHz": 3.01, "highest_NQR_line_MHz": 1.53}, "O1": {"Vzz_1e21_V_per_m2": 8.46, "asymmetry": 0.32, "isotope": "17O", "quadrupole_coupling_size_MHz": 5.24, "highest_NQR_line_MHz": 1.54}, "O2": {"Vzz_1e21_V_per_m2": -13.5, "asymmetry": 0.53, "isotope": "17O", "quadrupole_coupling_size_MHz": 8.36, "highest_NQR_line_MHz": 2.39}, "O3": {"Vzz_1e21_V_per_m2": 10.9, "asymmetry": 0.24, "isotope": "17O", "quadrupole_coupling_size_MHz": 6.77, "highest_NQR_line_MHz": 2.01}, "N1": {"Vzz_1e21_V_per_m2": -8.88, "asymmetry": 0.32, "isotope": "14N", "quadrupole_coupling_size_MHz": 4.39, "highest_NQR_line_MHz": 3.64}, "N2": {"Vzz_1e21_V_per_m2": -5.9, "asymmetry": 0.32, "isotope": "14N", "quadrupole_coupling_size_MHz": 2.91, "highest_NQR_line_MHz": 2.42}, "I": {"Vzz_1e21_V_per_m2": 105, "asymmetry": 0.06, "Vzz_axis": "towards a neighbouring C", "isotope": "127I", "quadrupole_coupling_size_MHz": 1750, "highest_NQR_line_MHz": 525}}}, "structure": {"cell": {"a": 5.083, "b": 11.006, "c": 11.958, "alpha": 77.78, "beta": 84.65, "gamma": 77.61}, "sites": [["C", "2i", 0.0225, 0.4435, 0.1761], ["C", "2i", 0.0565, 0.3958, 0.3017], ["C", "2i", 0.0766, 0.7299, 0.5217], ["C", "2i", 0.1028, 0.6873, 0.6385], ["C", "2i", 0.2, 0.1188, 0.0055], ["C", "2i", 0.2382, 0.4325, 0.362], ["C", "2i", 0.2391, 0.067, 0.1207], ["C", "2i", 0.2481, 0.386, 0.4791], ["C", "2i", 0.3526, 0.2039, 0.942], ["C", "2i", 0.4144, 0.8108, 0.8856], ["C", "2i", 0.4331, 0.1035, 0.1738], ["C", "2i", 0.4543, 0.7626, 1.0011], ["H", "2i", 0.0484, 0.0916, 0.9633], ["H", "2i", 0.089, 0.2754, 0.6795], ["H", "2i", 0.1219, -0.0006, 0.1681], ["H", "2i", 0.1973, 0.7949, 0.4721], ["H", "2i", 0.2454, 0.7183, 0.6823], ["H", "2i", 0.2162, 0.5071, 0.0265], ["H", "2i", 0.2639, 0.7823, 0.8441], ["H", "2i", 0.3063, 0.721, 0.2295], ["H", "2i", 0.3642, 0.4988, 0.3205], ["H", "2i", 0.3291, 0.6979, 0.0472], ["H", "2i", 0.3825, 0.4131, 0.5307], ["H", "2i", 0.4165, 0.4653, 0.1452], ["B", "2i", 0.3151, 0.255, 0.8106], ["O", "2i", 0.0758, 0.2581, 0.766], ["O", "2i", 0.1953, 0.5531, 0.8655], ["O", "2i", 0.4824, 0.7039, 0.2619], ["N", "2i", 0.0938, 0.3071, 0.5365], ["N", "2i", 0.2309, 0.4812, 0.1135], ["I", "2i", 0.4875, 0.9773, 0.6537]], "relaxed_in": "r²SCAN+rVV10", "starting_structure": "a measured one from the Crystallography Open Database"}, "ground_state": {"method": "r²SCAN+rVV10", "program": "dft", "energy_above_hull_meV_per_atom": 232, "magnetic_order": "none"}, "notes_on_the_results": {"notes": ["By Löwdin's projections, I's p orbital along the axis of Vzz holds 1.12 electrons, and the two across it 1.94 each on average. These counts move charge from anions to cations, so they compare only between sites with like neighbours, and to about 0.03 electron. In our tests such counts followed large changes of a gradient, but not always those of about 10%."]}, "run_times": {"this_property": ["r²SCAN+rVV10 single point with electric field gradients (62 atoms, 72 k-points): 36 s on 16 vCPUs (Intel Xeon).", "r²SCAN+rVV10 single point (62 atoms, 72 k-points): 68 s on 16 vCPUs (Intel Xeon).", "Together these used 28 vCPU-minutes."]}}